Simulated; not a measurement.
{"formula": "K5Te3", "space_group": "I4/m", "property": "phonon spectrum", "method": {"name": "harmonic phonons by finite displacements in r²SCAN+rVV10", "program": "The DFT code for the forces and phonopy 4.13 for the interpolation, with our own scripts for the force constants and sums", "known_error": "In our tests of r²SCAN on insulators without moments, the highest optical frequency at Γ, without any longitudinal shift, was typically 1.3% from the measured one (91 crystals) and the entropy at 298 K 1.2% (62), with nine in ten within about 6 and 4%, but one soft polar mode was 30% too low."}, "notes": ["The force constants are from frozen waves at 4 distinct wavevectors, on a superlattice that is at least 12 Å across.", "The LO–TO splitting is from Born charges and ε∞ found by perturbation theory with r²SCAN.", "The sums over the modes are given whether or not the crystal survives to each temperature, and leave out anharmonicity and thermal expansion.", "An instability between the calculated wavevectors could be missed, as could a weak one to a uniform strain.", "The Debye temperature is that of a Debye spectrum with the same mean frequency, and can lie far from the usual one, which rests on the sound waves.", "The dispersion's lines are in the reciprocal axes of the conventional cell, and run from Γ up to the wave that doubles the primitive cell. A point with * is interpolated, which is least sure for the lowest branches, and can make a real mode imaginary. At ζ = 0 the longitudinal modes have their shift for that direction.", "Wavevectors q are in the reciprocal axes of the conventional cell. After ≡ comes the shortest equivalent one.", "The values leave out spin–orbit coupling."], "caution": "The crystal's structure or ground state is in some doubt; see the notes after the results.", "structure": {"cell": {"a": 13.618, "c": 6.384}, "sites": [["K", "4d", 0, 0.5, 0.25], ["K", "8h", 0.088, 0.2191, 0], ["K", "8h", 0.2749, 0.4094, 0], ["Te", "4e", 0, 0, 0.2797], ["Te", "8h", 0.1558, 0.6561, 0]], "relaxed_in": "r²SCAN+rVV10", "starting_structure": "a measured one from the Crystallography Open Database"}, "values": {"has_imaginary_modes": false, "highest_frequency_cm-1": 182, "optical_frequencies_at_gamma_cm-1": [44, 46, 46, 50, 50, 53, 53, 53, 60, 62, 68, 68, 73, 74, 74, 80, 83, 85, 89, 91, 92, 94, 94, 97, 99, 99, 103, 103, 104, 104, 109, 109, 110, 110, 114, 122, 122, 122, 122, 127, 147, 152, 152, 167, 182], "frequencies_at_zone_boundary_cm-1": {"q = (1/2, 1/2, 0)": [25, 29, 32, 34, 46, 46, 46, 50, 51, 53, 54, 62, 66, 66, 67, 70, 71, 75, 81, 82, 85, 87, 88, 90, 91, 92, 96, 97, 100, 102, 105, 106, 108, 110, 111, 111, 118, 118, 119, 121, 123, 124, 141, 145, 152, 160, 168, 182], "q = (0, 0, 1) ≡ (1, 0, 0)": [32, 38, 38, 43, 43, 43, 47, 47, 47, 54, 61, 61, 65, 68, 68, 68, 72, 78, 79, 79, 87, 87, 88, 91, 92, 92, 92, 93, 97, 100, 101, 103, 103, 107, 107, 118, 119, 120, 120, 122, 132, 132, 133, 133, 160, 160, 168, 182], "q = (1/2, 0, 1/2)": [40, 43, 46, 48, 49, 50, 54, 57, 58, 63, 63, 64, 67, 68, 68, 72, 74, 76, 77, 78, 80, 84, 85, 89, 90, 93, 93, 96, 98, 104, 105, 108, 111, 113, 114, 121, 121, 125, 126, 130, 131, 136, 137, 142, 143, 150, 150, 177]}, "dispersion_cm-1": {"(ζ, 0, 0)": {"ζ = 0": [0, 0, 0, 44, 45, 45, 50, 50, 53, 53, 53, 60, 62, 68, 69, 73, 74, 74, 80, 83, 85, 89, 91, 92, 94, 97, 99, 99, 99, 103, 103, 104, 107, 109, 109, 110, 114, 116, 122, 122, 122, 127, 138, 147, 152, 159, 167, 182], "ζ = 1/2*": [21, 25, 37, 41, 43, 46, 46, 47, 47, 52, 55, 62, 65, 67, 69, 71, 76, 77, 79, 80, 86, 88, 90, 91, 93, 93, 94, 98, 98, 99, 103, 104, 107, 108, 110, 112, 116, 121, 121, 122, 122, 130, 136, 143, 156, 159, 167, 182], "ζ = 1": [32, 38, 38, 43, 43, 43, 47, 47, 47, 54, 61, 61, 65, 68, 68, 68, 72, 78, 79, 79, 87, 87, 88, 91, 92, 92, 92, 93, 97, 100, 101, 103, 103, 107, 107, 118, 119, 120, 120, 122, 132, 132, 133, 133, 160, 160, 168, 182]}, "(ζ, ζ, 0)": {"ζ = 0": [0, 0, 0, 44, 45, 45, 50, 50, 53, 53, 53, 60, 62, 68, 69, 73, 74, 74, 80, 83, 85, 89, 91, 92, 94, 97, 99, 99, 99, 103, 103, 104, 107, 109, 109, 110, 114, 116, 122, 122, 122, 127, 138, 147, 152, 159, 167, 182], "ζ = 1/4*": [15, 16, 29, 41, 43, 46, 46, 48, 52, 53, 54, 61, 65, 65, 69, 72, 75, 76, 79, 81, 87, 88, 90, 91, 91, 94, 97, 97, 99, 104, 104, 105, 108, 110, 110, 111, 113, 118, 120, 121, 123, 125, 140, 145, 152, 160, 167, 182], "ζ = 1/2": [25, 29, 32, 34, 46, 46, 46, 50, 51, 53, 54, 62, 66, 66, 67, 70, 71, 75, 81, 82, 85, 87, 88, 90, 91, 92, 96, 97, 100, 102, 105, 106, 108, 110, 111, 111, 118, 118, 119, 121, 123, 124, 141, 145, 152, 160, 168, 182]}, "(0, 0, ζ)": {"ζ = 0": [0, 0, 0, 44, 45, 45, 50, 50, 53, 53, 53, 60, 62, 68, 68, 73, 74, 74, 83, 85, 86, 89, 91, 92, 94, 94, 99, 99, 103, 103, 104, 104, 109, 109, 110, 110, 113, 122, 122, 122, 122, 124, 127, 147, 152, 152, 167, 182], "ζ = 1/2*": [41, 41, 49, 49, 51, 52, 52, 54, 56, 62, 62, 65, 66, 70, 70, 70, 76, 77, 77, 77, 80, 80, 83, 89, 90, 91, 97, 97, 98, 105, 105, 110, 110, 112, 116, 116, 118, 125, 125, 132, 134, 136, 136, 142, 142, 150, 151, 177], "ζ = 1": [32, 38, 38, 43, 43, 43, 47, 47, 47, 54, 61, 61, 65, 68, 68, 68, 72, 78, 79, 79, 87, 87, 88, 91, 92, 92, 92, 93, 97, 100, 101, 103, 103, 107, 107, 118, 119, 120, 120, 122, 132, 132, 133, 133, 160, 160, 168, 182]}}, "density_of_states": {"bin_width_cm-1": 10, "percent_of_modes": [0, 0, 1, 3, 8, 9, 10, 9, 9, 12, 9, 7, 9, 5, 3, 2, 1, 2, 1]}, "mean_frequency_cm-1": 92, "mean_frequency_by_element_cm-1": {"K": 104, "Te": 71}, "debye_temperature_of_the_mean_frequency_K": 176, "widest_gap_cm-1": 0, "zero_point_energy_meV_per_atom": 17.1, "vibrational_free_energy_meV_per_atom": {"50 K": 15, "100 K": 7, "200 K": -25, "298 K": -68, "600 K": -247, "1000 K": -544}, "vibrational_entropy_J_per_K_mol_atoms": {"50 K": 9.3, "100 K": 22.0, "200 K": 37.9, "298 K": 47.5, "600 K": 64.8, "1000 K": 77.5}, "isochoric_heat_capacity_J_per_K_mol_atoms": {"50 K": 14.6, "100 K": 21.3, "200 K": 23.9, "298 K": 24.5, "600 K": 24.8, "1000 K": 24.9}, "isochoric_specific_heat_at_298_K_J_per_g_K": 0.339, "mean_on_site_force_constant_N_per_m": {"K": 27, "Te": 48}, "rms_displacement_along_one_axis_at_298_K_Å": {"K": 0.161, "Te": 0.141}, "rms_displacement_along_one_axis_at_0_K_Å": {"K": 0.068, "Te": 0.047}, "rms_displacement_by_axis_at_298_K_Å": {"K": {"c": 0.167, "perpendicular to c": 0.158}, "Te": {"c": 0.138, "perpendicular to c": 0.143}}}, "ground_state": {"method": "r²SCAN+rVV10", "program": "dft", "energy_above_hull_meV_per_atom": 0, "magnetic_order": "none"}, "notes_on_the_results": {"notes": ["The optical frequencies at Γ are without the shift of the longitudinal modes, which takes none above the highest.", "The zone's boundary is listed only where a wave doubles the cell. The softest mode there has 72% of its kinetic energy on Te and 28% on K, and moves the atoms mostly along c. Te moves furthest.", "The spectrum has no gap wider than 6 cm⁻¹.", "The remaining notes are on the crystal's structure and ground state.", "In r²SCAN+rVV10, a gap as narrow as this crystal's is often half the real one, or less."]}, "run_times": {"this_property": ["r²SCAN+rVV10 single point, 64 runs: from 32 s (16 atoms, 128 k-points) to 3.9 min (32 atoms, 64 k-points) on 16 vCPUs (Intel Xeon), summing to 2.0 h.", "r²SCAN DFPT permittivity and Born charges with their ground state (16 atoms, 81 k-points, further k-points of its own for the field's response): 7.7 min on 4 vCPUs (AMD EPYC 9R45).", "phonopy, phonon spectrum and thermal properties from given force constants (16 atoms): 4 s on 4 vCPUs (AMD EPYC).", "phonopy, phonon density of states from given force constants (16 atoms): 2 s on 4 vCPUs (AMD EPYC).", "phonopy, phonon dispersion from given force constants (16 atoms): 2 s on 4 vCPUs (AMD EPYC).", "Together these used 33 vCPU-hours."]}}